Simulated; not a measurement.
{"property": "core-level binding energies and their shifts (XPS)", "surface": "bare Rh(111)", "species": "ZnEt2 (diethylzinc), after a reaction on the surface. It is split into C2H5Zn (bonded to the surface's Rh) and C2H5 (bonded to the surface's Rh). Within the adsorbate 1 Zn–C bond opened.", "structure_from": "r²SCAN+rVV10 in our DFT code relaxed it, after a search with a learned potential. That search was for the whole adsorbate and met this product on the way, so other products may lie lower, and the barrier to it wasn't calculated. In that functional it lies at -2.61 eV from the clean slab and the free adsorbate.", "series": ["Core levels of the products of the adsorption of ZnEt2 on the close-packed faces of bare metals, changing the metal"], "slab": "The slab was cut from the bulk crystal, with 4 atomic layers. The lowest 2 are held at the bulk's places. Here its cell has 64 Rh, Zn, 4 C and 10 H in all, on 0.99 nm², which makes 1.01 of the added species per nm².", "definition": "A binding energy is the energy that takes one electron out of that atom's core shell, with the other electrons relaxed and the nuclei held, as in the main line of an X-ray photoelectron spectrum (XPS). It counts from the Fermi level. For a shift from a gas, the clean face's work function is added. A shift is this line less the other, so that a positive one is a higher binding energy. Its initial-state part is the change in the depth of the shell's Kohn–Sham level without a hole, and its final-state part is the rest, which is negative where the hole is better screened. Satellites, multiplets and vibrations are left out.", "method": "Plane-wave PAW DFT in VASP 6.6.1, in r²SCAN, RPBE and PBEsol, all on that one structure, with a cutoff of 450 eV, real-space projectors, Gaussian smearing of 0.15 eV, a Γ-centred 3×3 mesh, and the Coulomb kernel cut off across the vacuum. The PAW files are Rh, Zn, C and H. Each energy is the difference of two self-consistent total energies, with and without the hole (ΔSCF). The hole is spherical and has no spin, and the rest of the core is frozen. The runs have no spin. The electron goes to the Fermi level. Our own classical correction, for a charge and its mirror image with the calculated dipole, takes out the repulsion of the hole's periodic images. Charges are Bader's, from critic2, and count the hole's own. They're only a rough guide to a shift, since a hole makes its atom's basin swell, and the border between two atoms of one element moves easily. So a species' gain of Bader electrons overstates what the hole draws from the slab, most of all where its atom is bonded to the surface. A bond here is a distance within about 0.4 Å of the sum of two covalent radii.", "scale": "The calculation gives only differences, so each functional is made to match one measured line of each element, which no shift depends on: Zn 2p3/2 at 1021.8 eV from the Fermi level in zinc (as given by the X-Ray Data Booklet); C 1s at 290.84 eV in CH4 gas (as given by Wang and Chong, 2025); Rh 3d5/2 at 307.2 eV from the Fermi level in rhodium (as given by the X-Ray Data Booklet).", "known_errors": "Our lab check was on faces of metals, clean and with atoms or small molecules. r²SCAN missed 19 measured shifts of the substrate's own top atoms by 0.07 eV on average, or 20% of their mean size (RPBE by 0.06 eV and PBEsol by 0.06 eV), and by 0.1 at most, and had the right sign in 15 of the 15 of 0.2 eV or more. It missed 34 binding energies by 0.20 eV on average, or 0.05% (RPBE by 0.26 eV and PBEsol by 0.27 eV), and by 0.7 at most. In a change of those from one species or surface to another it missed by 0.29 eV, or 23% of the changes' mean size. That met our own marks. It had no case like this one, with such a species on this sort of substrate, so these values' errors may be larger. The scale of Zn is set in a metallic crystal, and carries over to other materials less well. On such scales r²SCAN's binding energies of gases were off from measurements by -0.1 to +0.1 eV for Sn, -1.2 to -0.3 eV for Ti, -1.1 to -0.3 eV for Cr, +0.3 to +0.4 eV for Fe and +0.2 to +0.9 eV for Co (at most 0.3%), and no other element was tested. A distance between such a line and another element's has that error too, and shifts between like compounds should be surer. On the molecules by which we chose the PAW files, r²SCAN's shifts differed on average from those of all-electron PySCF, whose whole core relaxes, by 0.14 eV for Zn (6%; 3 molecules; 0.29 eV in the final-state part alone) and 0.05 eV for C (1%; 10 molecules; 0.03 eV in the final-state part alone). No all-electron calculation has tested the frozen core of Rh. In tests on Al, Cu or Ru, a line moved by 0.02 eV on average and 0.07 at most with the holes twice as far apart, at the same coverage (6 holes, in PBEsol); by 0.01 eV on average and 0.02 at most with a finer k-mesh (6 holes, in PBEsol); by 0.04 eV on average and 0.14 at most with a cutoff of 600 eV and exact projectors (6 holes, in r²SCAN). At the top of a tall species the holes' distance moved one by 0.11 eV. No thicker slab of a metal was tested. No shift of a surface species from a free molecule was checked against measurements, and such a one also has the error of the face's vacuum level. The lines are for this coverage, and include the field of the species in the other cells. In three PBEsol tests outside metals, a quarter of the coverage moved a line by 0.14 to 0.37 eV, or 14 to 27% of the species' change to the vacuum level. A line also depends on its structure: bonds 0.02 Å shorter moved one molecule's Hf 4f by 0.22 eV.", "substrate": {"about": "Its own lines are of a hole in a supercell of 64 atoms of the bulk crystal, at the slab's calculated lattice. The scales' crystals have lattices of their own, so even a pure metal's line can differ a little from the one that sets its scale.", "binding_energy_eV": {"Rh 3d5/2": {"r²SCAN": 307.22, "RPBE": 307.22, "PBEsol": 307.22}}, "clean_face's_work_function_eV": {"r²SCAN": 5.14, "RPBE": 4.97, "PBEsol": 5.29}, "work_function_with_the_species_in_r²SCAN_eV": 4.59}, "lines": [{"line": "Zn 2p3/2", "atom": "Zn1", "which_is": "Zn in C2H5Zn, bonded to C, and to 3 Rh of the surface", "atoms_like_it_with_itself": 1, "bond_lengths_ang": {"C": [1.96], "surface Rh": [2.56, 2.57, 2.59]}, "height_over_the_clean_face's_outermost_heavy_atom_ang": 2.1, "binding_energy_eV": {"r²SCAN": 1020.75, "RPBE": 1020.78, "PBEsol": 1020.75}, "shifts": [{"from": "free ZnEt2's Zn bonded to 2 C", "eV": {"r²SCAN": -2.54, "RPBE": -2.53, "PBEsol": -2.33}, "initial-state_part_in_r²SCAN_eV": 0.55, "final-state_part_in_r²SCAN_eV": -3.09}], "in_r²SCAN": {"bader_charge_without_and_with_the_hole_e": [0.57, 0.91], "species'_gain_of_bader_electrons_with_the_hole": 0.72, "correction_for_the_hole's_images_already_included_eV": -0.01}}, {"line": "C 1s", "atom": "C2", "which_is": "C in C2H5, bonded to 2 H and C, and to 2 Rh of the surface", "atoms_like_it_with_itself": 1, "bond_lengths_ang": {"H": [1.1, 1.16], "C": [1.52], "surface Rh": [2.1, 2.35]}, "height_over_the_clean_face's_outermost_heavy_atom_ang": 1.9, "binding_energy_eV": {"r²SCAN": 283.86, "RPBE": 283.93, "PBEsol": 284.0}, "shifts": [{"from": "free ZnEt2's C bonded to 2 H, C and Zn", "eV": {"r²SCAN": -0.46, "RPBE": -0.54, "PBEsol": -0.32}, "initial-state_part_in_r²SCAN_eV": 2.61, "final-state_part_in_r²SCAN_eV": -3.07}], "in_r²SCAN": {"bader_charge_without_and_with_the_hole_e": [-0.18, -1.04], "species'_gain_of_bader_electrons_with_the_hole": 0.79, "correction_for_the_hole's_images_already_included_eV": -0.01}}, {"line": "C 1s", "atom": "C3", "which_is": "C in C2H5Zn, bonded to 2 H, C and Zn", "atoms_like_it_with_itself": 1, "bond_lengths_ang": {"H": [1.09, 1.09], "C": [1.52], "Zn": [1.96]}, "height_over_the_clean_face's_outermost_heavy_atom_ang": 4.0, "doubt": "The hole draws much of an electron from the slab, although it lies over 4 Å above the surface. That state may be weak in a spectrum, whose main line would then lie higher.", "binding_energy_eV": {"r²SCAN": 282.99, "RPBE": 283.11, "PBEsol": 283.12}, "shifts": [{"from": "free ZnEt2's C bonded to 2 H, C and Zn", "eV": {"r²SCAN": -1.33, "RPBE": -1.36, "PBEsol": -1.21}, "initial-state_part_in_r²SCAN_eV": 0.86, "final-state_part_in_r²SCAN_eV": -2.19}], "in_r²SCAN": {"bader_charge_without_and_with_the_hole_e": [-0.29, -1.11], "species'_gain_of_bader_electrons_with_the_hole": 0.66, "correction_for_the_hole's_images_already_included_eV": -0.17}}, {"line": "C 1s", "atom": "C4", "which_is": "C in C2H5, bonded to 3 H and C", "atoms_like_it_with_itself": 1, "bond_lengths_ang": {"H": [1.09, 1.1, 1.12], "C": [1.52]}, "height_over_the_clean_face's_outermost_heavy_atom_ang": 2.6, "binding_energy_eV": {"r²SCAN": 284.13, "RPBE": 284.14, "PBEsol": 284.07}, "shifts": [{"from": "free ZnEt2's C bonded to 3 H and C", "eV": {"r²SCAN": -1.11, "RPBE": -1.23, "PBEsol": -1.05}, "initial-state_part_in_r²SCAN_eV": 1.59, "final-state_part_in_r²SCAN_eV": -2.7}], "in_r²SCAN": {"bader_charge_without_and_with_the_hole_e": [-0.03, -1.11], "species'_gain_of_bader_electrons_with_the_hole": 0.55, "correction_for_the_hole's_images_already_included_eV": -0.03}}, {"line": "C 1s", "atom": "C5", "which_is": "C in C2H5Zn, bonded to 3 H and C", "atoms_like_it_with_itself": 1, "bond_lengths_ang": {"H": [1.09, 1.09, 1.1], "C": [1.52]}, "height_over_the_clean_face's_outermost_heavy_atom_ang": 4.5, "doubt": "With a hole in every cell the work function is under 2 eV, so the species probably draws too many electrons. In one such test, putting the holes twice as far apart cut those by 30%, and the line by 0.11 eV. The hole draws much of an electron from the slab, although it lies over 4 Å above the surface. That state may be weak in a spectrum, whose main line would then lie higher.", "binding_energy_eV": {"r²SCAN": 284.29, "RPBE": 284.39, "PBEsol": 284.28}, "shifts": [{"from": "free ZnEt2's C bonded to 3 H and C", "eV": {"r²SCAN": -0.94, "RPBE": -0.97, "PBEsol": -0.84}, "initial-state_part_in_r²SCAN_eV": 0.71, "final-state_part_in_r²SCAN_eV": -1.65}], "in_r²SCAN": {"bader_charge_without_and_with_the_hole_e": [0.02, -1.1], "species'_gain_of_bader_electrons_with_the_hole": 0.57, "correction_for_the_hole's_images_already_included_eV": -0.29}}, {"line": "Rh 3d5/2", "atom": "Rh6", "which_is": "surface Rh bonded to H and 9 Rh, and to C of the species", "atoms_like_it_with_itself": 1, "bond_lengths_ang": {"H": [1.87], "Rh": "2.65 to 2.74", "species C": [2.35]}, "height_over_the_clean_face's_outermost_heavy_atom_ang": 0.1, "binding_energy_eV": {"r²SCAN": 307.01, "RPBE": 306.99, "PBEsol": 306.99}, "shifts": [{"from": "the substrate's own line", "eV": {"r²SCAN": -0.21, "RPBE": -0.23, "PBEsol": -0.23}, "initial-state_part_in_r²SCAN_eV": -0.3, "final-state_part_in_r²SCAN_eV": 0.09}], "in_r²SCAN": {"bader_charge_without_and_with_the_hole_e": [0.03, -0.09], "correction_for_the_hole's_images_already_included_eV": 0.0}}, {"line": "Rh 3d5/2", "atom": "Rh7", "which_is": "surface Rh bonded to 9 Rh, and to Zn of the species", "atoms_like_it_with_itself": 3, "bond_lengths_ang": {"Rh": "2.65 to 2.72", "species Zn": [2.57]}, "height_over_the_clean_face's_outermost_heavy_atom_ang": 0.0, "binding_energy_eV": {"r²SCAN": 306.81, "RPBE": 306.8, "PBEsol": 306.8}, "shifts": [{"from": "the substrate's own line", "eV": {"r²SCAN": -0.41, "RPBE": -0.42, "PBEsol": -0.41}, "initial-state_part_in_r²SCAN_eV": -0.48, "final-state_part_in_r²SCAN_eV": 0.07}], "in_r²SCAN": {"bader_charge_without_and_with_the_hole_e": [-0.14, -0.24], "correction_for_the_hole's_images_already_included_eV": 0.0}}, {"line": "Rh 3d5/2", "atom": "Rh8", "which_is": "surface Rh bonded to 9 Rh, and to C of the species", "atoms_like_it_with_itself": 1, "bond_lengths_ang": {"Rh": "2.65 to 2.76", "species C": [2.1]}, "height_over_the_clean_face's_outermost_heavy_atom_ang": 0.1, "binding_energy_eV": {"r²SCAN": 307.07, "RPBE": 307.04, "PBEsol": 307.03}, "shifts": [{"from": "the substrate's own line", "eV": {"r²SCAN": -0.15, "RPBE": -0.18, "PBEsol": -0.19}, "initial-state_part_in_r²SCAN_eV": -0.31, "final-state_part_in_r²SCAN_eV": 0.16}], "in_r²SCAN": {"bader_charge_without_and_with_the_hole_e": [0.06, -0.07], "correction_for_the_hole's_images_already_included_eV": 0.0}}], "agreement_of_the_functionals": {"shifts_whose_sign_they_agree_on": 8, "shifts_whose_sign_they_disagree_on": 0, "their_mean_span": "0.12 eV, or 13% of the shifts' mean size"}, "clean_face's_top_atoms'_binding_energies_in_r²SCAN_eV": ["Rh bonded to 9 Rh, 0.0 Å deep: 306.79", "Rh bonded to 12 Rh, 2.2 Å deep: 307.41"], "structure": {"about": "In Å, with z along the outward normal. The atoms with lines are numbered, and the rest of the species and the slab's nearest atoms follow.", "cell_ang": [[10.714, 0.0, 0.0], [-5.357, 9.279, 0.0], [0.0, 0.0, 23.0]], "atoms": ["Zn1 0.00 0.00 0.00", "C2 -3.87 -1.73 -0.18", "C3 0.00 -0.13 1.95", "C4 -3.71 -3.03 0.58", "C5 -0.80 -1.33 2.46", "Rh6 -5.36 -1.55 -1.99", "Rh7 -1.37 0.76 -2.04", "Rh8 -2.72 -1.57 -1.93", "H -0.74 -1.42 3.55", "H -1.86 -1.24 2.21", "H -0.44 -2.27 2.04", "H 1.05 -0.21 2.25", "H -0.38 0.81 2.35", "H -2.66 -3.24 0.80", "H -4.26 -3.01 1.53", "H -4.12 -3.92 0.05", "H -5.00 -1.46 -0.16", "H -3.46 -0.87 0.37", "Rh -4.02 -3.94 -2.05", "Rh 1.35 0.75 -2.04", "Rh -0.02 -1.60 -2.04", "Rh -2.68 1.52 -4.22", "Rh -6.68 -0.81 -4.18", "Rh -1.34 -0.80 -4.20", "Rh -4.02 0.80 -2.07", "Rh -2.68 3.07 -2.06", "Rh 0.00 1.51 -4.21", "Rh -0.01 3.05 -2.05", "Rh -6.71 0.76 -2.06", "Rh -8.05 -1.58 -2.04", "Rh -4.00 -0.81 -4.20", "Rh -5.35 -3.12 -4.20", "Rh -6.72 -3.90 -2.06", "Rh -1.32 -3.90 -2.06", "Rh -2.67 -3.11 -4.20", "Rh -8.03 3.05 -2.06"]}, "run_times": ["the ground state of a slab in VASP, in PBEsol and then RPBE and then r²SCAN (79 atoms): 2,407 s on 16 vCPUs (Intel Xeon).", "a core hole of a slab in VASP, in PBEsol and then RPBE and then r²SCAN, 8 runs (79 atoms): 1,775 to 6,235 s each on 16 vCPUs (AMD EPYC, Intel Xeon)."]}